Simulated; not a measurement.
{"formula": "C4H5ON2Br", "space_group": "P-1", "property": "refractive index and optical absorption", "method": {"name": "r²SCAN+rVV10 by independent particles, moved to HSE06's gap, without excitons, local fields, phonons or spin–orbit coupling", "program": "dft", "known_error": "In our tests on three crystals of molecules or rare-gas atoms the refractive index was 6 to 9% too high, partly because their relaxed cells are denser than the measured ones."}, "notes": ["Local fields, which are strong in a molecule or a molecular ion, would lower the index most along its bonds, and can halve the birefringence, though they hardly changed a carbonate's.", "The onsets rest on HSE06's gap, which is too narrow in such crystals, and leave out excitons, which lower a real edge and so take back much of that error, or reverse it. In our two tests, that gap lay 0.3 and 0.4 eV above the measured edge of absorption.", "The remaining notes are on the crystal's structure and ground state.", "In a crystal of molecules, the gap in r²SCAN+rVV10 was typically 35 to 45% narrower than by G₀W₀ in our tests."], "structure": {"cell": {"a": 6.25, "b": 7.079, "c": 7.188, "alpha": 93.84, "beta": 99.32, "gamma": 116.56}, "sites": [["C", "2i", 0.0406, 0.1065, 0.2551], ["C", "2i", 0.1399, 0.0988, 0.7867], ["C", "2i", 0.2514, 0.0984, 0.3548], ["C", "2i", 0.3993, 0.1951, 0.8845], ["H", "2i", 0.4169, 0.1499, 1.0264], ["H", "2i", 0.3887, 0.7662, 0.5117], ["H", "2i", 0.4843, 0.3686, 0.8982], ["H", "2i", 0.5017, 0.1407, 0.8045], ["H", "2i", 0.5183, 0.4034, 0.3791], ["O", "2i", 0.0503, 0.2272, 0.7189], ["N", "2i", 0.201, 0.8979, 0.3695], ["N", "2i", 0.4724, 0.2663, 0.4338], ["Br", "2i", 0.014, 0.3511, 0.2064]], "relaxed_in": "r²SCAN+rVV10", "starting_structure": "a measured one from the Crystallography Open Database"}, "values": {"refractive_index_at_long_wavelengths": 1.74, "electronic_permittivity": 3.01, "refractive_index_at_589_nm": 1.77, "refractive_index_at_589_nm_by_polarisation": {"at 21° from c": 1.54, "at 30° from a": 1.83, "nearly perpendicular to the ac plane": 1.91}, "birefringence_at_long_wavelengths": 0.335, "birefringence_at_589_nm": 0.365, "abbe_number": 34, "onset_of_direct_absorption_at_1_per_μm_eV": 5.14, "onset_above_band_gap_eV": 0.08, "onset_of_direct_absorption_at_10_per_μm_eV": 5.29, "direct_absorption_at_589_nm_per_μm": 0, "efficiency_of_an_ideal_solar_cell_0.5_μm_thick_by_direct_absorption_percent": 0.0}, "ground_state": {"method": "r²SCAN+rVV10", "program": "dft", "energy_above_hull_meV_per_atom": 396, "magnetic_order": "none"}, "notes_on_the_results": {"notes": ["Every transition is moved up by 0.95 eV, which makes the least direct gap 5.05 eV, as in HSE06. That is also its band gap.", "The transition across r²SCAN+rVV10's least direct gap, at Γ, is forbidden or nearly so: its Kane energy 2|p|²/m is under 0.01 eV. The first transition at that point whose mean Kane energy is 1 eV or more lies 0.21 eV higher.", "Some polarisation reaches 1 per μm at 5.10 eV, and at 5.43 eV all of them do, a spread of 0.33 eV. The first polarisation lies at 36° from b and the last at 19° from c, 79° apart.", "Up to 12 eV, the mean ε₂, smoothed by 0.1 eV, has peaks of 3.3 at 5.6 eV, 3.4 at 8.1 eV and 2.9 at 11.3 eV.", "The remaining notes are on the crystal's structure and ground state.", "Its volume ends 8% smaller than in the measured structure from which it began. The calculation leaves out thermal and zero-point expansion."]}, "run_times": {"this_property": ["HSE06 single point with band energies (26 atoms, 3×3×3 k-mesh, bands at 7 k-points): 20 s on 16 vCPUs (AMD EPYC).", "r²SCAN+rVV10 single point with independent-particle optics (26 atoms, 72 k-points, 110 bands, k·p interpolation between the k-points): 27 s on 16 vCPUs (Intel Xeon).", "r²SCAN+rVV10 single point with independent-particle optics (26 atoms, 72 k-points, 1 k-point for the optics, 41 empty bands): 13 s on 16 vCPUs (AMD EPYC).", "Together these used 16 vCPU-minutes."]}}